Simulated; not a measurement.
{"formula": "K2SbF5", "space_group": "Cmcm", "property": "Seebeck coefficient against doping and temperature", "of": {"carriers": "holes"}, "method": {"name": "Boltzmann equation at a constant relaxation time, on r²SCAN's bands with spin–orbit coupling", "program": "The DFT code and BoltzTraP2 26.3.1", "known_error": "In our only tests with gaps over 1 eV in r²SCAN, on three oxides and TiCoSb, whose gaps reach 2.2 eV, it fell short of all 14 measured coefficients, typically by a third."}, "notes": ["BoltzTraP2 interpolated the bands from 134 k-points that symmetry leaves distinct, and misses further points near the edges by about 1 meV.", "Each mass is that of one parabolic band with as many holes and the same conductivity or Seebeck coefficient.", "The values without an axis are for grains of all orientations side by side.", "While one sign of carrier conducts, the coefficient depends on how the relaxation time changes with energy, and not on its length. The second set of values has scattering in proportion to the density of states, which in doped crystals missed measurements by more, nearly always falling short, and sometimes had the wrong sign.", "Doping only moves the Fermi level in the static crystal's bands, which is crude at 10²¹ per cm³. Phonon drag and polarons are left out, and whether the crystal can be so doped or so heated isn't calculated.", "The remaining notes are on the crystal's structure and ground state.", "The gap of a halide in r²SCAN is typically 25 to 35% too narrow, by our tests."], "caution": "Some of these results are doubtful; see the notes after them.", "values": {"net_doping_per_cm3": [1e+18, 1e+19, 1e+20, 1e+21], "seebeck_coefficient_microvolt_per_K": {"300 K": [762, 563, 365, 165], "600 K": [805, 606, 408, 207], "900 K": [826, 628, 429, 229]}, "seebeck_coefficient_with_scattering_by_density_of_states_microvolt_per_K": {"300 K": [756, 558, 361, 168], "600 K": [815, 617, 418, 221], "900 K": [850, 652, 454, 256]}, "seebeck_coefficient_by_axis_microvolt_per_K": {"a": {"300 K": [756, 558, 359, 156], "600 K": [811, 613, 414, 217], "900 K": [851, 653, 454, 258]}, "b": {"300 K": [738, 539, 340, 136], "600 K": [767, 568, 369, 165], "900 K": [794, 595, 396, 196]}, "c": {"300 K": [774, 576, 378, 180], "600 K": [816, 618, 419, 218], "900 K": [830, 631, 433, 231]}}, "conductivity_over_relaxation_time_1e18_per_ohm_m_s": {"300 K": [0.003, 0.03, 0.3, 2.8], "600 K": [0.0024, 0.024, 0.24, 2.3], "900 K": [0.0021, 0.021, 0.2, 2.0]}, "conductivity_over_relaxation_time_by_axis_1e18_per_ohm_m_s": {"a": {"300 K": [0.0012, 0.012, 0.12, 1.1], "600 K": [0.00097, 0.0097, 0.096, 0.91], "900 K": [0.00089, 0.0089, 0.088, 0.86]}, "b": {"300 K": [0.0025, 0.025, 0.25, 2.2], "600 K": [0.0016, 0.016, 0.16, 1.4], "900 K": [0.0011, 0.011, 0.11, 1.0]}, "c": {"300 K": [0.0052, 0.052, 0.52, 5.1], "600 K": [0.0047, 0.047, 0.47, 4.6], "900 K": [0.0042, 0.042, 0.41, 4.0]}}, "fermi_level_below_the_valence_band_top_eV": {"300 K": [-0.18, -0.12, -0.06, 0.01], "600 K": [-0.4, -0.28, -0.16, -0.03], "900 K": [-0.63, -0.45, -0.27, -0.08]}, "conductivity_mass_in_electron_masses": {"300 K": [9.4, 9.4, 9.5, 10], "600 K": [12, 12, 12, 12], "900 K": [14, 14, 14, 14]}, "seebeck_mass_in_electron_masses": {"300 K": [8.0, 8.0, 7.9, 7.0], "600 K": [5.6, 5.6, 5.5, 5.1], "900 K": [4.4, 4.4, 4.4, 4.1]}, "highest_power_factor_over_relaxation_time_1e10_W_per_m_K2_s": {"300 K": 7.7, "600 K": 9.8, "900 K": 10}, "doping_at_that_power_factor_per_cm3": {"300 K": 8e+20, "600 K": 1e+21, "900 K": 1e+21}, "seebeck_coefficient_at_that_power_factor_microvolt_per_K": {"300 K": 185, "600 K": 207, "900 K": 229}, "gap_of_these_bands_eV": 5.26}, "structure": {"cell": {"a": 6.225, "b": 13.275, "c": 6.55}, "sites": [["K", "4c", 0, 0.0612, 0.25], ["K", "4c", 0, 0.7441, 0.25], ["Sb", "4c", 0, 0.411, 0.25], ["F", "4c", 0, 0.2635, 0.25], ["F", "16h", 0.238, 0.381, 0.0337]], "relaxed_in": "r²SCAN", "starting_structure": "a measured one from the Crystallography Open Database"}, "ground_state": {"method": "r²SCAN", "program": "dft", "energy_above_hull_meV_per_atom": 0, "magnetic_order": "none"}, "notes_on_the_results": {"notes": ["The holes are so heavy that they may hop rather than move in bands, which the calculation assumes.", "The bands have a gap of 5.26 eV, against a gap of 5.29 eV without spin–orbit coupling.", "Within 0.3 eV of their top, the valence bands have maxima at Γ (one valley) and at the zone-boundary point k = (0.5, 0.5, 0.5) (one valley, 0.14 eV lower). Here k is in the reciprocal axes of the conventional cell. Valleys with a barrier of under 15 meV between them count as one.", "The highest power factor is sought among the dopings of 10¹⁷ to 10²¹ per cm³ that give the coefficient the carriers' own sign, and leave the Fermi level within 0.5 eV of the gap. At 600 and 900 K it is still rising at one of those limits."]}, "run_times": {"this_property": ["r²SCAN+SOC single point with band energies, 2 runs (16 atoms, 36 k-points): 22 s (bands at 36 k-points) and 44 s (bands at 138 k-points) on 16 vCPUs (AMD EPYC).", "BoltzTraP2, band interpolation and Boltzmann transport (16 atoms, 6 bands, 134 irreducible k-points): 3 s on 4 vCPUs (Intel Xeon).", "BoltzTraP2, band interpolation and search for valleys (16 atoms, 6 bands, 134 irreducible k-points): 2 s on 4 vCPUs (Intel Xeon).", "Together these used 18 vCPU-minutes."]}}